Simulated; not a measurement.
{"formula": "CsHgBr2", "space_group": "I-42m", "property": "refractive index and optical absorption", "method": {"name": "r²SCAN+rVV10 by independent particles, moved to HSE06's gap, without excitons, local fields, phonons or spin–orbit coupling", "program": "dft", "known_error": "In our tests on 54 crystals with direct gaps over 1.2 eV, it missed the refractive index measured below the gap by 3% on average, while Abbe numbers were about a quarter too high, and absorption near the edge was often only half the measured."}, "notes": ["If p, d or f levels of Hg form a band edge, spin–orbit coupling mixes them, which can shrink the spread between polarisations.", "The onsets share the error of HSE06's gap. In our tests on 150 semiconductors to which it gave 1 to 4 eV, HSE06 missed the measured gap by 0.3 eV on average, and was up to about 1 eV too narrow in ionic ones.", "Coordinates of k are in the reciprocal axes of the conventional cell."], "caution": "Some of these results are doubtful; see the notes after them.", "values": {"refractive_index_at_long_wavelengths": 2.17, "electronic_permittivity": 4.71, "refractive_index_at_589_nm": 2.34, "refractive_index_at_589_nm_by_polarisation": {"across c": 2.29, "along c": 2.48}, "birefringence_at_long_wavelengths": 0.271, "birefringence_at_589_nm": 0.184, "abbe_number": null, "onset_of_direct_absorption_at_1_per_μm_eV": 1.29, "onset_above_band_gap_eV": 0.02, "onset_of_direct_absorption_at_10_per_μm_eV": 2.52, "direct_absorption_at_589_nm_per_μm": 5.6, "efficiency_of_an_ideal_solar_cell_0.5_μm_thick_by_direct_absorption_percent": 31.7}, "structure": {"cell": {"a": 7.892, "c": 9.617}, "sites": [["Cs", "4c", 0, 0.5, 0], ["Hg", "4e", 0, 0, 0.1372], ["Br", "8i", 0.2132, 0.2132, 0.2739]], "relaxed_in": "r²SCAN+rVV10", "starting_structure": "a calculated one from the Alexandria database"}, "ground_state": {"method": "r²SCAN+rVV10", "program": "dft", "energy_above_hull_meV_per_atom": 36, "magnetic_order": "none"}, "notes_on_the_results": {"notes": ["Every transition is moved up by 0.38 eV, which makes the least direct gap 1.27 eV, as in HSE06. That is also its band gap.", "The transition across r²SCAN+rVV10's least direct gap, at the zone-boundary point k = (0, 0, 1), is allowed: its Kane energy 2|p|²/m is 2.19 eV, as a mean over polarisations (0.00 across c and 6.6 along c).", "Some polarisation reaches 1 per μm at 1.27 eV, and at 1.93 eV all of them do, a spread of 0.67 eV. By axis, it is first reached at 1.93 eV across c and 1.27 eV along c.", "Up to 8 eV, the mean ε₂, smoothed by 0.1 eV, has peaks of 4.0 at 2.9 eV and 3.6 at 4.4 eV.", "Light of 589 nm lies above the direct gap, so the index there is the real part of a complex one, which we haven't tested and which can change fast with the wavelength. The mean index rises by 0.1762 from 656 to 486 nm, for an Abbe number of 7.6, which doesn't count, since the crystal absorbs at or near those wavelengths.", "Sunlight (AM1.5G) offers 36.8 mA/cm² above the band gap of 1.27 eV, of which a film 500 nm thick on a mirror, with no reflection at its front, absorbs 35.4. With only the radiative loss of a perfect absorber with that gap, a film's efficiency would be 31.7%.", "The remaining notes are on the crystal's structure and ground state.", "The crystal's relaxation began in space group Cm with 8 atoms in the primitive cell, and ended within 0.03 Å of the higher symmetry of space group I-42m.", "At its size, the gap in r²SCAN+rVV10 is typically 20 to 40% too narrow, by our tests, and can be under half the real one."]}, "run_times": {"this_property": ["HSE06 single point with band energies (8 atoms, 60 k-points, bands at 3 k-points): 45 s on 16 vCPUs (Intel Xeon).", "r²SCAN+rVV10 single point with independent-particle optics (8 atoms, 60 k-points, 94 bands, k·p interpolation between the k-points): 1.9 min on 4 vCPUs (Intel Xeon).", "r²SCAN+rVV10 single point with independent-particle optics (8 atoms, 60 k-points, 1 k-point for the optics, 15 empty bands): 83 s on 4 vCPUs (Intel Xeon).", "Together these used 25 vCPU-minutes."]}}